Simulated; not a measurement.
{"formula": "KTlWSe4", "space_group": "P2_1/m", "property": "relaxed structure and formation energy", "method": {"name": "r²SCAN+rVV10", "program": "our DFT code"}, "notes": ["The values with spin–orbit coupling rest on a further run, with no atom moved. All the others leave it out. In our tests on six compounds, our DFT code and VASP differed by 0.01 eV per atom on average in the coupling's effect on the formation energy.", "The hull is built from a list of measured and predicted phases of these elements, in the same method. Most of those were relaxed by a learned potential and then loosely by DFT, which in a few left the potential's cell as it was.", "In our tests the cohesive energies of 22 transition metals missed by 0.4 eV per atom on average, and a compound carries its elements' errors in proportion.", "Without spin–orbit coupling, which lowers free atoms of Tl, Pb, Bi and Po, the cohesive energy is too high.", "A label such as Se1 counts that element's sites, in the structure's order.", "The formation energy is relative to bcc K, hcp Tl, bcc W and trigonal Se.", "Our list of phases has no other structure of this formula, so none was compared.", "The gap in r²SCAN+rVV10 is typically 20 to 30% too narrow, by our tests."], "values": {"formation_energy_eV_per_atom": -0.682, "energy_above_hull_meV_per_atom": 43, "cohesive_energy_eV_per_atom": 3.89, "band_gap_eV": 1.53, "gap_is_direct": false, "least_direct_gap_eV": 1.69, "density_g_per_cm3": 5.69, "volume_Å3_per_atom": 30.97, "magnetic_order": "none", "formation_energy_with_spin_orbit_eV_per_atom": -0.654, "band_gap_with_spin_orbit_eV": 1.5, "least_direct_gap_with_spin_orbit_eV": 1.64, "dimensions_of_bonding": 3, "is_polar": false, "nearest_neighbours_Å": {"W–Se": 2.31, "K–Se": 3.26, "Tl–Se": 3.29}, "neighbours": {"K": "9 Se at 3.26 to 3.73 Å and 1 W at 3.74 Å", "Tl": "8 Se at 3.29 to 3.66 Å", "W": "4 Se (1 at 2.31, 2 at 2.32 and 1 at 2.33 Å) [WSe₄ tetrahedron, angles 105 to 113°]", "Se1": "1 W at 2.31 Å, 1 K at 3.26 Å and 3 Tl (1 at 3.45 and 2 at 3.66 Å)", "Se2": "1 W at 2.33 Å, 4 K (1 at 3.36, 1 at 3.52 and 2 at 3.66 Å) and 1 Tl at 3.58 Å", "Se3": "1 W at 2.32 Å, 2 Tl at 3.29 and 3.34 Å and 2 K at 3.37 and 3.73 Å"}, "shortest_distances_of_other_pairs_Å": {"Tl–W": 3.91}, "lowest_mixture_of_other_formulas": [{"formula": "KTlSe2", "space_group": "I4/mcm", "share_of_atoms": 0.571, "formation_energy_eV_per_atom": -0.808, "structure_is_from": "the Materials Project"}, {"formula": "WSe2", "space_group": "P6_3/mmc", "share_of_atoms": 0.429, "formation_energy_eV_per_atom": -0.614, "structure_is_from": "the Materials Project"}], "energy_above_that_mixture_meV_per_atom": 43}, "structure": {"cell": {"a": 6.8, "b": 7.107, "c": 9.542, "beta": 109.9}, "sites": [["K", "2e", 0.2024, 0.25, 0.0181], ["Tl", "2e", 0.3037, 0.25, 0.5868], ["W", "2e", 0.8182, 0.25, 0.2201], ["Se", "2e", 0.5758, 0.25, 0.3411], ["Se", "2e", 0.6635, 0.25, 0.9617], ["Se", "4f", 0.0358, 0.5087, 0.2985]], "relaxed_in": "r²SCAN+rVV10", "before_relaxation": {"source": "a calculated one from the Alexandria database", "space_group": "P2_1/m", "cell": {"a": 7.189, "b": 7.245, "c": 9.747, "beta": 108.43}, "sites": [["K", "2e", 0.2147, 0.25, 0.0264], ["Tl", "2e", 0.2659, 0.25, 0.5643], ["W", "2e", 0.8098, 0.25, 0.2163], ["Se", "2e", 0.5805, 0.25, 0.3401], ["Se", "2e", 0.6651, 0.25, 0.9653], ["Se", "4f", 0.0162, 0.5075, 0.2896]]}}, "notes_on_the_results": {"notes": ["DFT reaches this structure both by itself and after a learned potential has taken the relaxation's first steps. No distortion of lower symmetry was looked for, except any that an order of spins or orbitals brings, so the crystal may be unstable against one.", "Through its 8 Se, Tl shares edges with 4 Tl and 3 W, and corners with 2 Tl and 2 W. Through its 4 Se, W shares edges with 3 Tl, and corners with 2 Tl. That count leaves out K.", "No moments survive from a start with parallel spins.", "The band gap is indirect, from the zone-boundary point k = (0.5, 0, 0) to Γ. The least direct gap lies at the zone-boundary point k = (0.5, 0, 0). Here k is in the reciprocal axes of the conventional cell."], "on_the_method": {"known_error": "On compounds with a large volume per atom in our tests, it missed measured formation enthalpies by 0.06 eV per atom and volumes by 1.7% on average. Its competing phases and elements may have used any of our builds. Put on one zero, their energies agreed within 0.13 meV per atom in nine of ten, but about one magnetic run in fifty ended in another state."}}, "run_times": {"relaxation_and_ground_state": ["The learned potential PET-MAD, first guess at the structure, which DFT may not use (14 atoms): 8 s on 4 vCPUs (AMD EPYC).", "Our DFT code, r²SCAN+rVV10 single point, 3 runs (14 atoms): from 14 s (18 k-points) to 38 s (24 k-points, spin-polarised) on 4 vCPUs (Intel Xeon), summing to 87 s.", "Our DFT code, r²SCAN+rVV10 relaxation, 4 runs (14 atoms): from 5 s (18 k-points, 6 steps) to 21 s (96 k-points, 2 steps) on 16 vCPUs, summing to 46 s.", "Our DFT code, r²SCAN+rVV10 single point with band energies, 2 runs (14 atoms, 24 k-points): 9 s (bands at 23 k-points) and 18 s (bands at 76 k-points) on 16 vCPUs (Intel Xeon).", "Our DFT code, r²SCAN+rVV10 single point with band energies (14 atoms, 24 k-points, bands at 11 k-points): 22 s on 4 vCPUs (Intel Xeon).", "Our DFT code, r²SCAN+rVV10+SOC single point with band energies (14 atoms, 18 k-points, bands at 12 k-points): 16 s on 16 vCPUs (Intel Xeon).", "Together these used 32 vCPU-minutes."]}}